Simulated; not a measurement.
{"formula": "SrZnBi2", "space_group": "I4/mmm", "property": "surface energy and work function", "of": {"face": "(1 0 1)", "terminations": ["Bi, with Zn at 0.34 Å beneath it as cut", "Bi, with Bi at 0.78 Å and Zn at 1.11 Å beneath it as cut"]}, "method": {"name": "r²SCAN+rVV10 on a slab", "program": "dft", "known_error": "In our r²SCAN tests, work functions were 0.2 eV too low on average and up to 0.7 (37 faces of 16 crystals), and five elements' mean surface energies within 21% of measurement; compounds' are untested."}, "notes": ["The surface stress is rough: in our test on one face of a metal, it went from 0.8 to 1.9 N/m with the mesh and the thickness.", "The slab's two sides differ, so its energy and stress are their means, and any pair of numbers is in the order of the terminations.", "The slab is bare and stoichiometric. A learned potential (PET-OMat) chose its cut and starting positions, from which r²SCAN+rVV10 relaxed it, with its middle held. A reconstruction may have been missed, and no other thickness was tried.", "The values leave out spin–orbit coupling."], "structure": {"cell": {"a": 4.539, "c": 22.73}, "sites": [["Sr", "4e", 0, 0, 0.1188], ["Zn", "4d", 0, 0.5, 0.25], ["Bi", "4c", 0, 0.5, 0], ["Bi", "4e", 0, 0, 0.3258]], "relaxed_in": "r²SCAN+rVV10", "starting_structure": "a calculated one from the Materials Project", "slab": {"atoms": 24, "thickness_A": 13.4, "surface_cell": {"a": 4.54, "b": 11.81, "gamma": 101.1}}}, "values": {"mean_surface_energy_J_per_m2": 0.58, "work_function_eV": [3.43, 4.09], "mean_tensile_surface_stress_averaged_over_directions_N_per_m": 0.7, "outer_atoms_move_out_from_slab_middle_A": [{"Bi": 0.15}, {"Bi": 0.05}]}, "ground_state": {"method": "r²SCAN+rVV10", "program": "dft", "energy_above_hull_meV_per_atom": 18, "magnetic_order": "none"}, "notes_on_the_results": {"notes": ["The cut breaks 11.4 Sr–Bi (3.45 to 3.53 Å), 3.8 Bi–Bi (3.21 Å), 3.8 Sr–Zn (3.75 Å), 3.8 Zn–Bi (2.85 Å) and 3.8 Zn–Zn (3.21 Å) bonds per nm², for the two new faces together.", "Another cut of this face gives 0.6 J/m².", "The remaining notes are on the crystal's structure and ground state.", "Spin–orbit coupling takes the ground state's density of states at the Fermi level from 0.16 to 0.19 per eV per atom."]}, "run_times": {"this_property": ["The learned potential PET-OMat, first guess at the structure, which DFT may not use (8 atoms): 8 s on 4 vCPUs (Intel Xeon).", "The learned potential PET-OMat, screening and relaxations of candidate slabs, 4 runs (at most 112 atoms): from 32 s (1 face) to 5.8 min (13 faces) on 16 vCPUs, summing to 8.9 min.", "r²SCAN+rVV10 relaxation in a fixed cell, 8 runs (cell with vacuum): from 16 s (16 atoms, 64 k-points, 5 steps) to 2.8 min (48 atoms, 16 k-points, 7 steps) on 16 vCPUs (AMD EPYC), summing to 13 min.", "r²SCAN+rVV10 single point, 15 runs: from 18 s (16 atoms, 144 k-points, cell with vacuum) to 2.0 min (48 atoms, 36 k-points, cell with vacuum) on 16 vCPUs (AMD EPYC), summing to 16 min.", "Together these used 10 vCPU-hours.", "These runs were for 8 cuts of its faces together."]}}